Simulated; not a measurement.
{"formula": "Pt5Se4", "space_group": "P2_1/c", "property": "Bader charges", "method": {"name": "r²SCAN, with Bader's analysis of the density", "program": "our DFT code", "known_error": "In our tests on over 100 crystals, our DFT code's and VASP's mean charges of an element differed by 0.01 e in the median, and by about 0.3 e at most, in perchlorates, where our DFT code's match a calculation with all the electrons."}, "notes": ["A Bader charge is not an oxidation state: in a salt it's usually smaller, and in an alloy it also counts how the atoms share the space.", "Our own script averages the atoms' charges, and gives any maximum of the density on a bond between two like atoms of a non-metal or metalloid to those atoms.", "Electrons between the atoms, as in an electride, count as an atom's unless the density has a maximum there.", "The values leave out spin–orbit coupling."], "structure": {"cell": {"a": 6.622, "b": 4.647, "c": 11.211, "beta": 101.6}, "sites": [["Pt", "2a", 0, 0, 0], ["Pt", "4e", 0.2231, 0.1616, 0.673], ["Pt", "4e", 0.3315, 0.6684, 0.0023], ["Se", "4e", 0.0886, 0.1351, 0.3622], ["Se", "4e", 0.4861, 0.5399, 0.3559]], "relaxed_in": "r²SCAN", "starting_structure": "a measured one from the Crystallography Open Database"}, "values": {"mean_charges_e": {"Pt": 0.02, "Se": -0.03}, "mean_basin_volumes_Å3": {"Pt": 18.5, "Se": 19.1}}, "ground_state": {"method": "r²SCAN", "program": "our DFT code", "energy_above_hull_meV_per_atom": 0, "magnetic_order": "none"}, "run_times": {"this_property": ["Our DFT code, r²SCAN single point with Bader charges (18 atoms, 288 k-points): 23 s on 16 vCPUs (AMD EPYC)."]}}